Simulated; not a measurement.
{"formula": "HfTi2Ga2", "space_group": "P4/mbm", "property": "Bader charges", "method": {"name": "r²SCAN, with Bader's analysis of the density", "program": "our DFT code", "known_error": "In our tests on over 100 crystals, our DFT code's and VASP's mean charges of an element differed by 0.01 e in the median, and by about 0.3 e at most, in perchlorates, where our DFT code's match a calculation with all the electrons."}, "notes": ["A Bader charge is not an oxidation state: in a salt it's usually smaller, and in an alloy it also counts how the atoms share the space.", "Our own script averages the atoms' charges, and gives any maximum of the density on a bond between two like atoms of a non-metal or metalloid to those atoms.", "Electrons between the atoms, as in an electride, count as an atom's unless the density has a maximum there.", "The values leave out spin–orbit coupling.", "The remaining notes are on the crystal's structure and ground state.", "r²SCAN can give a metal moments that are too large, or that the real one lacks, and can choose the wrong order."], "values": {"mean_charges_e": {"Hf": 0.65, "Ti": 1.05, "Ga": -1.38}, "mean_basin_volumes_Å3": {"Hf": 19.6, "Ti": 12.4, "Ga": 20.9}}, "structure": {"cell": {"a": 7.247, "c": 3.278}, "sites": [["Hf", "2a", 0, 0, 0], ["Ti", "4h", 0.1767, 0.6767, 0.5], ["Ga", "4g", 0.3775, 0.8775, 0]], "relaxed_in": "r²SCAN", "starting_structure": "a calculated one from the Alexandria database"}, "ground_state": {"method": "r²SCAN", "program": "our DFT code", "energy_above_hull_meV_per_atom": 63, "magnetic_order": "antiferromagnetic"}, "run_times": {"this_property": ["Our DFT code, r²SCAN single point with Bader charges (20 atoms, 250 k-points, spin-polarised): 63 s on 16 vCPUs (AMD EPYC)."]}}